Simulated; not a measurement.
{"formula": "Sc3Ni3Ga", "space_group": "Cmcm", "property": "orbital make-up of the electronic states", "method": {"name": "r²SCAN, with Löwdin's projections of the states", "program": "our DFT code", "known_error": "In our tests on 61 crystals, our DFT code and VASP agreed within 0.05 eV on a centre and 1 point on a share nine times in ten, but another choice of orbitals often changes a share by 10 to 60% of itself, and typically moves a centre by 0.1 eV, or by 0.3 for an early metal's d and 0.7 for a metal's p."}, "notes": ["Our DFT code projects the states on free atoms' orbitals, made orthogonal by Löwdin's method, and our own script averages over energy, so counts and shares are approximate.", "A shell's centre is the mean energy of the middle 80% of its filled states, over all its element's atoms, and its marks are the means around their 10% and 90% points. Its count includes its share of the bonds, so a formally empty shell has one too.", "Energies are from the Fermi level, and states are counted down to −12 eV, or −17 for Sc 3d, Ga 4s and Ga 4p. A shell may have gaps between its marks, so its centre is a mean and needn't be a level. Weight in a distant band can pull a mark far out, and the centre too.", "Densities of states are of both spins, and are converged to about 5%, except beside narrow peaks and in dips. Those at the Fermi level are averaged over about 0.1 eV, so beside a steep edge they take in its tail.", "The rest of the states lies in shells that aren't named, such as most elements' outer s, or in no orbital, as between the atoms. Most metals' empty p shells aren't projected on, so their neighbours' counts and shares take in part of that weight.", "The d shell of Sc is wide enough to take in part of the neighbours' states, so its weight in the filled states and at the Fermi level can be too high."], "values": {"filled_shells": {"Sc 3d": {"electrons_per_atom": 1.9, "centre_eV": -2.06, "lower_mark_eV": -4.3, "upper_mark_eV": -0.3}, "Ni 3d": {"electrons_per_atom": 8.9, "centre_eV": -2.31, "lower_mark_eV": -3.3, "upper_mark_eV": -1.2}, "Ga 4s": {"electrons_per_atom": 1.3, "centre_eV": -7.25, "lower_mark_eV": -8.5, "upper_mark_eV": -3.2}, "Ga 4p": {"electrons_per_atom": 2.8, "centre_eV": -3.08, "lower_mark_eV": -5.3, "upper_mark_eV": -0.6}}, "states_at_the_fermi_level_per_eV_per_atom": 0.64, "mean_states_per_eV_per_atom_in_ranges_from_the_fermi_level": {"−1.5 to 0 eV": 0.72, "−0.3 to 0 eV": 0.52, "0 to 0.3 eV": 0.83, "0 to 1.5 eV": 0.97}, "shares_at_the_fermi_level_percent": {"Sc 3d": 41, "Ni 3d": 29, "Ga 4p": 13, "the rest": 16}, "states_at_the_fermi_level_per_eV_per_atom_of_its_element": {"Sc 3d": 0.61, "Ni 3d": 0.43, "Ga 4s": 0.017, "Ga 4p": 0.59}}, "structure": {"cell": {"a": 4.064, "b": 9.109, "c": 12.118}, "sites": [["Sc", "4c", 0, 0.017, 0.25], ["Sc", "8f", 0, 0.2979, 0.1054], ["Ni", "4c", 0, 0.7318, 0.25], ["Ni", "8f", 0, 0.4128, 0.5912], ["Ga", "4a", 0, 0, 0]], "relaxed_in": "r²SCAN", "starting_structure": "a calculated one from the Alexandria database"}, "ground_state": {"method": "r²SCAN", "program": "our DFT code", "energy_above_hull_meV_per_atom": 34, "magnetic_order": "none"}, "notes_on_the_results": {"notes": ["Within 1.5 eV of the Fermi level the density of states, per eV and atom and averaged over about 0.1 eV, is highest (1.22) at +1.40 eV. Within 1.5 eV of the Fermi level it is lowest (0.49) at −0.20 eV."]}, "run_times": {"this_property": ["Our DFT code, r²SCAN single point with density of states (14 atoms, 300 k-points, 1,944-point k-mesh for the density of states): 53 s on 16 vCPUs (AMD EPYC)."]}}